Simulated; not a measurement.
{"formula": "KAg2YF6", "space_group": "R3", "property": "relaxed structure and formation energy", "method": {"name": "r²SCAN", "program": "dft", "known_error": "On oxides and halides in our tests, it missed measured formation enthalpies by 0.07 eV per atom and volumes by 1% on average. Its competing phases and elements may have used any of our builds. Put on one zero, their energies agreed within 0.13 meV per atom in nine of ten, but about one magnetic run in fifty ended in another state."}, "notes": ["A learned potential took the relaxation's first steps, and DFT finished it. No distortion of lower symmetry was looked for, except any that an order of spins or orbitals brings, so the crystal may be unstable against one.", "The hull is built from a list of measured and predicted phases of these elements, in the same method. Most of those were relaxed by a learned potential and then loosely by DFT, which in a few left the potential's cell as it was.", "In our tests the cohesive energies of 22 transition metals missed by 0.4 eV per atom on average, and a compound carries its elements' errors in proportion.", "A label such as Ag1 counts that element's sites, in the structure's order.", "The formation energy is relative to bcc K, fcc Ag, hcp Y (ferromagnetic in r²SCAN, unlike the real metal; the moments lower that metal by about 40 meV per Y atom) and F₂ molecules.", "Our list of phases has no other structure of this formula, so none was compared.", "r²SCAN puts Cu's and Ag's filled d levels too high, so such a compound's gap is typically 1 to 2 eV too narrow, and can close."], "values": {"formation_energy_eV_per_atom": -2.788, "energy_above_hull_meV_per_atom": 89, "cohesive_energy_eV_per_atom": 4.39, "band_gap_eV": 2.74, "gap_is_direct": false, "least_direct_gap_eV": 2.76, "density_g_per_cm3": 4.39, "volume_Å3_per_atom": 17.32, "magnetic_order": "none", "dimensions_of_bonding": 3, "is_polar": true, "nearest_neighbours_Å": {"Y–F": 2.17, "Ag–F": 2.34, "K–F": 2.57}, "neighbours": {"K": "6 F (3 at 2.57 and 3 at 2.66 Å) [KF₆ octahedron, angles 83 to 104°]", "Ag1": "6 F (3 at 2.34 and 3 at 2.67 Å) [AgF₆ octahedron, uneven bonds, angles 71 to 111°]", "Ag2": "6 F (3 at 2.39 and 3 at 2.61 Å) [AgF₆ octahedron, angles 67 to 110°]", "Y": "6 F (3 at 2.17 and 3 at 2.19 Å) [YF₆ octahedron, angles 82 to 100°]", "F1": "1 Y at 2.17 Å, 2 Ag at 2.39 and 2.67 Å and 1 K at 2.66 Å", "F2": "1 Y at 2.19 Å, 2 Ag at 2.34 and 2.61 Å and 1 K at 2.57 Å"}, "shortest_distances_of_other_pairs_Å": {"Ag–Y": 3.42, "K–Ag": 3.46}, "lowest_mixture_of_other_formulas": [{"formula": "KYF4", "space_group": "Pnma", "share_of_atoms": 0.6, "formation_energy_eV_per_atom": -4.022, "structure_is_by_analogy": true}, {"formula": "AgF", "space_group": "P6_3/mmc", "share_of_atoms": 0.4, "formation_energy_eV_per_atom": -1.159, "structure_is_from": "our own calculations"}], "energy_above_that_mixture_meV_per_atom": 89}, "structure": {"cell": {"a": 6.183, "c": 15.695}, "sites": [["K", "3a", 0, 0, 0], ["Ag", "3a", 0, 0, 0.2206], ["Ag", "3a", 0, 0, 0.7261], ["Y", "3a", 0, 0, 0.5079], ["F", "9b", 0.0363, 0.3443, 0.1096], ["F", "9b", 0.0705, 0.6792, 0.2651]], "relaxed_in": "r²SCAN", "before_relaxation": {"source": "a calculated one from the Alexandria database", "space_group": "R3", "cell": {"a": 6.269, "c": 16.2}, "sites": [["K", "3a", 0, 0, 0], ["Ag", "3a", 0, 0, 0.2196], ["Ag", "3a", 0, 0, 0.7218], ["Y", "3a", 0, 0, 0.5066], ["F", "9b", 0.0379, 0.3503, 0.1076], ["F", "9b", 0.0673, 0.6757, 0.2614]]}}, "notes_on_the_results": {"notes": ["Through its 6 F, Ag1 shares edges with 3 Y, and corners with 6 Ag (Ag–F–Ag 120 to 130°). Through its 6 F, Ag2 shares a face with 1 Y, and corners with 6 Ag (Ag–F–Ag 120 to 130°) and 3 Y. Through its 6 F, Y shares a face with 1 Ag, edges with 3 Ag, and corners with 3 Ag. That count leaves out K.", "The AgF in the mixture lies 20 meV per atom below a measured form, which is in space group Fm-3m (COD 9008598).", "No moments survive from a start with parallel spins.", "The band gap is indirect, from the zone-boundary point k = (0, 0.5, 1) to Γ. The least direct gap lies at Γ. Here k is in the reciprocal axes of the conventional cell."]}, "run_times": {"relaxation_and_ground_state": ["The learned potential PET-MAD, first guess at the structure, which DFT may not use (10 atoms): 22 s on 4 vCPUs (Intel Xeon).", "r²SCAN single point, 2 runs (10 atoms): 16 s (4×4×4 k-mesh, spin-polarised) and 23 s (6×6×6 k-mesh) on 4 vCPUs (Intel Xeon).", "r²SCAN relaxation (10 atoms, 4×4×4 k-mesh, 4 steps): 14 s on 4 vCPUs (Intel Xeon).", "r²SCAN single point with band energies, 2 runs (10 atoms, 4×4×4 k-mesh): 16 s (bands at 25 k-points) and 27 s (bands at 80 k-points) on 4 vCPUs (Intel Xeon).", "Together these used 7.9 vCPU-minutes."]}}